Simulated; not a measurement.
{"fragment": "I", "formula": "I", "covered_by": "N(CH3)2*, 5 in the cell, or 4.0 a nm²", "face": "tetragonal WSi₂(112)", "about": "Part of a network of reactions for the thermal atomic layer deposition of WSi2 on itself. The slab was cut from the crystal at rev-vdW-DF2's lattice (a = 3.226, c = 7.858 Å), and is 8.4 Å thick, with its lowest 57% of atoms held and Si outermost. In rev-vdW-DF2 it had the lowest surface energy of 19 endings of 9 low-index faces that aren't polar, each in its smallest cell, at chemical potentials midway between those of the film's equilibria with its two neighbouring solids. In rev-vdW-DF2's tests of this slab with Cl, CO and an adatom, a finer k-mesh than the energies' moved an energy of adsorption by up to 0.005 eV (0.3%), a wider cell (where the site was the same) by 0.04 eV (2.4%), and more held layers by 0.09 eV (5.5%), where the percentages are of those energies' mean size. Its outer atoms shift off their symmetric places, in patterns that lie within 0.02 eV a cell of one another. The film is taken to be this form of the crystal, though it may grow in another, or be amorphous.", "method": "Plane-wave PAW DFT in our DFT code. rev-vdW-DF2 made the structures and vibrations, from starts that learned potentials proposed, and r²SCAN+rVV10, optB88-vdW and RPBE are single points on those structures. optB88-vdW is close kin to rev-vdW-DF2, so their agreement shows little. RPBE has no dispersion, so it binds large fragments too weakly, to the slab and to each other. A star marks what is adsorbed. Energies are electronic, with no zero-point energy unless they say so. PET-MAD ran with D3 dispersion. The slab is W24Si60, with its lowest 48 atoms held, in a cell of 1.24 nm² by 25 Å, with a dipole correction. Its k-mesh is 2×2 shifted for structures and 3×3 for energies, which are extrapolated from a Gaussian smearing of 0.2 eV. Each energy had a search for lower electronic states. rev-vdW-DF2's also tested for a magnet, and the other methods have spin only where it found one. In a bond or a structure the slab's atoms are marked (s) and the layer's (l), and z is from the slab's highest atom under the layer alone. Atoms count as bonded within 1.22 times the sum of their covalent radii plus 0.1 Å, and hollows of different stacking aren't told apart. Wavenumbers are with the slab held still, so by the reduced mass the stretch of a bond to one of its atoms is too low, by up to about half where that atom is much the lighter. The layer is held still too, so the stretch of a heavy atom's bond to one of its light atoms can be several times too low. The layer's copies are spectators, and whatever the equation names is added to them. Every structure has that same count, which stay whole on the slab but are arranged anew, and its energy is taken against the layer alone, as its own search arranged it, which needn't be the lowest way. What is added can squeeze the spectators into the rest of a small cell, which can cost more than on a wide face at this coverage. Only a metal atom that is added, bare or in a complex, may bond to spectators, and not if one of its ligands is their like. Any other bond to one counts as another species, and so as another step. Whether such a layer would form, or last at a process's temperature, isn't tested here.", "the_layer_alone_in_rev-vdW-DF2": {"copies_by_their_bonds": {"N to 1 Si": 5}}, "known_errors": ["Against 9 binding energies of H, O and small molecules on Ru, Rh and Ir, derived from measurements, the mean absolute error was 0.33 eV (29% of the mean size) in rev-vdW-DF2, 0.49 (43%) in r²SCAN+rVV10, 0.33 (29%) in optB88-vdW and 0.29 (25%) in RPBE. In rev-vdW-DF2, all of them were too strong. RPBE's error is mostly that of NH₃ and two alkanes, which it binds too weakly or not at all. In rev-vdW-DF2, 7 differences between them of over 0.2 eV (0.61 on average) were 25% off, and 100% had the right sign. So rev-vdW-DF2 missed our pass mark (0.2 eV and 25%, with differences under 50% off and 85% right in sign). Trends between faces are barely tested. No measured case had a halogen, a precursor or a large ligand, or was on Mo or a compound.", "That check is of clean faces. Among spectators only two values were checked, water's binding among O on Ru and CO's barrier to burning among O on Rh (with 0.44 of a layer, against the measured 0.5), and the mean absolute error was 0.18 eV (20% of the mean size) in rev-vdW-DF2, 0.33 (37%) in r²SCAN+rVV10, 0.18 (21%) in optB88-vdW and 0.27 (30%) in RPBE. These are too few for a pass.", "A lower arrangement may exist. A fragment that is no step's reactant has seldom had such a start.", "Of 161 random states and tops on covered faces, a search twice as long from another seed found one lower by over 0.1 eV for 29 (18%), by 1.12 eV at most, and only a higher one for 25. It found one for 1 of the 2 that had none.", "In 14 random cases with no spin in the narrower cells, VASP's r²SCAN+rVV10 gave the saddles' heights over their two ends within 0.008 eV of this program's on average (1.0% of their mean size), and 0.04 eV at worst."], "search": "The learned potential PET-MAD relaxed 62 starts, and then 32 changes to the lowest. Another learned potential relaxed the lowest again. DFT relaxed 5 of the proposed structures.", "reaction": "I(g) → I*", "its_energy_eV": {"covered": {"rev-vdW-DF2": -2.54, "r²SCAN+rVV10": -2.63, "optB88-vdW": -2.58, "RPBE": -1.73, "range": "0.90 eV, 38% of their mean size (0.09 eV without RPBE)", "signs": "agree"}, "clean": {"rev-vdW-DF2": -2.75, "r²SCAN+rVV10": -2.84, "optB88-vdW": -2.76, "RPBE": -2.35}}, "rise_from_the_clean_face_eV": {"rev-vdW-DF2": 0.21, "r²SCAN+rVV10": 0.21, "optB88-vdW": 0.18, "RPBE": 0.62, "range": "0.44 eV, 144% of their mean size (0.03 eV without RPBE)", "signs": "agree"}, "in_rev-vdW-DF2": {"bonded": "I to 1 Si", "bonded_on_the_clean_face": "I to 1 Si", "bonds_to_the_slab_Å": {"I1–Si(s)": [2.6]}, "bader_charge_e": -0.45, "work_function_eV": {"the_layer_alone": 3.69, "with_it": 4.01}, "to_the_nearest_spectators_Å": ["I1–H(l) 2.91", "I1–H(l) 3.02", "I1–H(l) 3.06"], "structure_Å": "I1 0.00 0.00 2.50; Si(s) 0.39 0.07 -0.07; H(l) 2.26 1.72 1.84; H(l) -2.46 -1.64 3.09; H(l) -2.56 1.55 3.16"}, "run_times": ["a search for a fragment's layers with the learned potential PET-MAD (165 atoms): 5,395 s on 16 vCPUs (AMD EPYC).", "anneals by molecular dynamics, and relaxations with a learned potential, and not DFT (129 atoms): 86 s on one shared H100.", "relaxations with a learned potential, and not DFT, 2 runs (129 to 130 atoms): 1 to 2 s each on one shared H100.", "rev-vdW-DF2 relaxation of a slab in our DFT code, 10 runs (129 to 130 atoms): 102 to 363 s each on 16 vCPUs (AMD EPYC, Intel Xeon).", "rev-vdW-DF2 single point on a slab in our DFT code, with a search for lower electronic states, 3 runs (129 to 130 atoms): 35 to 313 s each on 16 vCPUs (AMD EPYC, Intel Xeon).", "a search for a fragment's poses with the learned potential PET-MAD (85 atoms): 53 s on 16 vCPUs (AMD EPYC).", "a search for a fragment's poses among spectators with the learned potential PET-MAD (130 atoms): 556 s on 16 vCPUs (AMD EPYC).", "r²SCAN+rVV10 single point on a slab in our DFT code, with a search for lower electronic states, 2 runs (129 to 130 atoms): 138 to 169 s each on 16 vCPUs (AMD EPYC).", "optB88-vdW single point on a slab in our DFT code, with a search for lower electronic states, 2 runs (129 to 130 atoms): 59 to 101 s each on 16 vCPUs (AMD EPYC, Intel Xeon).", "RPBE single point on a slab in our DFT code, with a search for lower electronic states, 2 runs (129 to 130 atoms): 37 to 60 s each on 16 vCPUs (AMD EPYC).", "rev-vdW-DF2 force constants of an adsorbate by finite differences in our DFT code (130 atoms): 85 s on 16 vCPUs (AMD EPYC)."]}